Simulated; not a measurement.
{"series": "Reduction of M(IV) with only water's ligands, at a net charge of +1, to M(III), with a proton for each electron", "what_changes": "the element M", "about": "These values are gathered from the members' own records, and the series may have further members that aren't given here. A pair of members is compared in the methods that have both. The methods disagree on it if two put it in opposite orders, each by more than any stated margin, and it's otherwise too close to tell if one is within that margin. Signs are counted likewise. A percentage is null where the mean size is within the margin. Agreement between methods doesn't show that they're right.", "quantities": [{"quantity": "standard potential against the hydrogen electrode, in V, with 12 outer waters", "methods_and_checks": ["Single points in def2-TZVPD and SMD water, with any CCSD(T) in a local approximation (DLPNO) and near its basis limit, on B3LYP-D4's structures and vibrations of the lowest forms that a learned potential proposed, at 25 °C. Any CCSD(T) has ωB97M-V's outer waters. All methods share their arrangements, which scatter by about 6 kJ/mol a solute, so small differences between members may be chance. Against 76 potentials that were measured, or follow from measured constants, ωB97M-V's values with 12 outer waters were 0.20 V off on average (34% of their mean size), with a mean error of +0.12. The other methods' average misses were: PBE0-D3(BJ) 0.19, r²SCAN-D4 0.31, CCSD(T) 0.08 (on 12). Between like-charged cases that differ only in the ion or the ligand, the 104 changes were off by 35% of their measured mean size, and 96% of the 83 of 0.2 V or more had the right sign. Within one oxidation state, the 46 changes were off by 14% of their measured mean size, and 100% of the 35 of 0.2 V or more had the right sign. The check of ωB97M-V, whose marks were 0.3 V, 50% and 85%, was passed."], "members": [{"member": "Ti", "note": "[Ti(OH)₃(H₂O)₃]⁺ + H⁺ + e⁻ ⇌ [Ti(OH)₂(H₂O)₄]⁺.", "ωB97M-V": 0.07, "PBE0-D3(BJ)": -0.06, "r²SCAN-D4": -0.6}, {"member": "V", "note": "[VO(OH)(H₂O)₄]⁺ + H⁺ + e⁻ ⇌ [V(OH)₂(H₂O)₄]⁺.", "ωB97M-V": 0.64, "PBE0-D3(BJ)": 0.54, "r²SCAN-D4": 0.1}, {"member": "Mo", "note": "[Mo(OH)₃(H₂O)₃]⁺ + H⁺ + e⁻ ⇌ [Mo(OH)₂(H₂O)₄]⁺.", "ωB97M-V": 0.1, "PBE0-D3(BJ)": 0.06, "r²SCAN-D4": -0.22}, {"member": "Ru", "note": "[Ru(OH)₃(H₂O)₃]⁺ + H⁺ + e⁻ ⇌ [Ru(OH)₂(H₂O)₄]⁺.", "ωB97M-V": 1.18, "PBE0-D3(BJ)": 0.89, "r²SCAN-D4": 0.45}, {"member": "Ce", "note": "[Ce(OH)₃(H₂O)₄]⁺ + H⁺ + e⁻ ⇌ [Ce(OH)₂(H₂O)₅]⁺.", "ωB97M-V": 1.46, "PBE0-D3(BJ)": 1.49, "r²SCAN-D4": 0.54}, {"member": "Ir", "note": "[Ir(OH)₃(H₂O)₃]⁺ + H⁺ + e⁻ ⇌ [Ir(OH)₂(H₂O)₄]⁺.", "ωB97M-V": 1.14, "PBE0-D3(BJ)": 0.94, "r²SCAN-D4": 0.56}], "agreement": {"margin": 0.05, "all methods": {"on_each_member's_sign": {"agree": 4, "disagree": 2}, "on_each_pair's_order": {"agree": 12, "disagree": 0, "too_close_to_tell": 3}}, "PBE0-D3(BJ) against ωB97M-V": {"on_each_member's_sign": {"agree": 5, "disagree": 1}, "on_each_pair's_order": {"agree": 13, "disagree": 0, "too_close_to_tell": 2}, "mean_difference": -0.122, "mean_absolute_difference_as_percent_of_the_mean_size": 17.2, "mean_absolute_difference_in_changes_between_members_as_percent_of_their_mean_size": 19.7}, "r²SCAN-D4 against ωB97M-V": {"on_each_member's_sign": {"agree": 4, "disagree": 2}, "on_each_pair's_order": {"agree": 12, "disagree": 0, "too_close_to_tell": 3}, "mean_difference": -0.627, "mean_absolute_difference_as_percent_of_the_mean_size": 81.9, "mean_absolute_difference_in_changes_between_members_as_percent_of_their_mean_size": 34.2}}}, {"quantity": "standard potential against the hydrogen electrode, in V, with no outer waters", "methods_and_checks": ["Single points in def2-TZVPD and SMD water, with any CCSD(T) in a local approximation (DLPNO) and near its basis limit, on B3LYP-D4's structures and vibrations of the lowest forms that a learned potential proposed, at 25 °C. Each species' form was chosen by ωB97M-V, allowing for outer waters, and so needn't be its lowest without them, or in another method. Against 76 potentials that were measured, or follow from measured constants, ωB97M-V's values with no outer waters were 0.47 V off on average (83% of their mean size), with a mean error of +0.43. The other methods' average misses were: PBE0-D3(BJ) 0.36, r²SCAN-D4 0.27, LC-ωPBE-D3(BJ) 0.44, CCSD(T) 0.29 (on 12). Between like-charged cases that differ only in the ion or the ligand, the 104 changes were off by 29% of their measured mean size, and 99% of the 83 of 0.2 V or more had the right sign. Within one oxidation state, the 46 changes were off by 18% of their measured mean size, and 100% of the 35 of 0.2 V or more had the right sign. The check of ωB97M-V, whose marks were 0.3 V, 50% and 85%, was missed."], "members": [{"member": "Ti", "note": "[Ti(OH)₃(H₂O)₃]⁺ + H⁺ + e⁻ ⇌ [Ti(OH)₂(H₂O)₄]⁺.", "ωB97M-V": -0.05, "PBE0-D3(BJ)": -0.21, "r²SCAN-D4": -0.71, "LC-ωPBE-D3(BJ)": 0.03}, {"member": "V", "note": "[VO(OH)(H₂O)₄]⁺ + H⁺ + e⁻ ⇌ [V(OH)₂(H₂O)₄]⁺.", "ωB97M-V": 0.61, "PBE0-D3(BJ)": 0.52, "r²SCAN-D4": 0.08, "LC-ωPBE-D3(BJ)": 0.59}, {"member": "Mo", "note": "[Mo(OH)₃(H₂O)₃]⁺ + H⁺ + e⁻ ⇌ [Mo(OH)₂(H₂O)₄]⁺.", "ωB97M-V": -0.06, "PBE0-D3(BJ)": -0.16, "r²SCAN-D4": -0.45, "LC-ωPBE-D3(BJ)": -0.01}, {"member": "Ru", "note": "[Ru(OH)₃(H₂O)₃]⁺ + H⁺ + e⁻ ⇌ [Ru(OH)₂(H₂O)₄]⁺.", "ωB97M-V": 1.13, "PBE0-D3(BJ)": 0.83, "r²SCAN-D4": 0.38, "LC-ωPBE-D3(BJ)": 1.03}, {"member": "Ce", "note": "[Ce(OH)₃(H₂O)₄]⁺ + H⁺ + e⁻ ⇌ [Ce(OH)₂(H₂O)₅]⁺.", "ωB97M-V": 1.26, "PBE0-D3(BJ)": 1.23, "r²SCAN-D4": 0.29, "LC-ωPBE-D3(BJ)": 1.61}, {"member": "Ir", "note": "[Ir(OH)₃(H₂O)₃]⁺ + H⁺ + e⁻ ⇌ [Ir(OH)₂(H₂O)₄]⁺.", "ωB97M-V": 1.09, "PBE0-D3(BJ)": 0.81, "r²SCAN-D4": 0.45, "LC-ωPBE-D3(BJ)": 0.96}], "agreement": {"margin": 0.05, "all methods": {"on_each_member's_sign": {"agree": 4, "disagree": 0, "too_close_to_tell": 2}, "on_each_pair's_order": {"agree": 11, "disagree": 3, "too_close_to_tell": 1}}, "PBE0-D3(BJ) against ωB97M-V": {"on_each_member's_sign": {"agree": 5, "disagree": 0, "too_close_to_tell": 1}, "on_each_pair's_order": {"agree": 13, "disagree": 0, "too_close_to_tell": 2}, "mean_difference": -0.16, "mean_absolute_difference_as_percent_of_the_mean_size": 22.9, "mean_absolute_difference_in_changes_between_members_as_percent_of_their_mean_size": 18.6}, "r²SCAN-D4 against ωB97M-V": {"on_each_member's_sign": {"agree": 5, "disagree": 0, "too_close_to_tell": 1}, "on_each_pair's_order": {"agree": 11, "disagree": 2, "too_close_to_tell": 2}, "mean_difference": -0.657, "mean_absolute_difference_as_percent_of_the_mean_size": 93.8, "mean_absolute_difference_in_changes_between_members_as_percent_of_their_mean_size": 33.7}, "LC-ωPBE-D3(BJ) against ωB97M-V": {"on_each_member's_sign": {"agree": 4, "disagree": 0, "too_close_to_tell": 2}, "on_each_pair's_order": {"agree": 13, "disagree": 0, "too_close_to_tell": 2}, "mean_difference": 0.0383, "mean_absolute_difference_as_percent_of_the_mean_size": 17.4, "mean_absolute_difference_in_changes_between_members_as_percent_of_their_mean_size": 28.3}}}]}